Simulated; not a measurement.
{"formula": "RbTiO(AsO4)", "space_group": "Pna2_1", "property": "relaxed structure and ground state", "method": {"name": "revPBE+D3", "program": "dft", "in_general": "The crystal is relaxed with density functional theory in a plane-wave PAW code, using revPBE+D3, with spin. That is revPBE, a GGA functional, with the D3(BJ) correction for dispersion forces. DFT starts from a learned potential's guess (PET-MAD or PET-OMat) where that lies near the starting structure, and from the starting structure too where the guess goes far. A few collinear magnetic orders are tried wherever a moment survives, and the relaxation keeps the starting symmetry unless such an order lowers it. All this is at 0 K, for perfectly ordered crystals, without zero-point energy, spin–orbit coupling or a Hubbard U."}, "structure": {"cell": {"a": 13.354, "b": 6.753, "c": 10.77}, "sites": [["Rb", "4a", 0.1103, 0.1944, 0], ["Rb", "4a", 0.1129, 0.7857, 0.2431], ["Ti", "4a", 0.1275, 0.5072, 0.5793], ["Ti", "4a", 0.2458, 0.766, 0.8319], ["As", "4a", 0.0022, 0.3272, 0.324], ["As", "4a", 0.1789, 0.0094, 0.5728], ["O", "4a", 0.0076, 0.5438, 0.6875], ["O", "4a", 0.0127, 0.4937, 0.4399], ["O", "4a", 0.0985, 0.8271, 0.8476], ["O", "4a", 0.1071, 0.1836, 0.3049], ["O", "4a", 0.1043, 0.2077, 0.6062], ["O", "4a", 0.1096, 0.8074, 0.5321], ["O", "4a", 0.2155, 0.5631, 0.6965], ["O", "4a", 0.2184, 0.4489, 0.4473], ["O", "4a", 0.2376, 0.5481, 0.9532], ["O", "4a", 0.2441, 0.4659, 0.1971]], "relaxed_in": "revPBE+D3", "starting_structure": "a measured one from the Crystallography Open Database", "before_relaxation": {"space_group": "Pna2_1", "cell": {"a": 13.26, "b": 6.677, "c": 10.766}, "sites": [["Rb", "4a", 0.1092, 0.1936, 0], ["Rb", "4a", 0.1171, 0.7824, 0.2474], ["Ti", "4a", 0.126, 0.5053, 0.5757], ["Ti", "4a", 0.2487, 0.7699, 0.8263], ["As", "4a", 0.0003, 0.3284, 0.3188], ["As", "4a", 0.1797, 0.005, 0.5642], ["O", "4a", 0.0106, 0.539, 0.686], ["O", "4a", 0.0122, 0.489, 0.4349], ["O", "4a", 0.1, 0.8235, 0.8382], ["O", "4a", 0.1052, 0.1877, 0.2965], ["O", "4a", 0.107, 0.2036, 0.5959], ["O", "4a", 0.1102, 0.8031, 0.5286], ["O", "4a", 0.2176, 0.5566, 0.6853], ["O", "4a", 0.2187, 0.4524, 0.4357], ["O", "4a", 0.2412, 0.5448, 0.9424], ["O", "4a", 0.2429, 0.459, 0.1844]]}}, "values": {"volume_Å3_per_atom": 15.18, "density_g_per_cm3": 3.94, "formation_energy_eV_per_atom": -2.067, "band_gap_eV": 3.15, "least_direct_gap_eV": 3.15, "magnetic_order": "none"}, "measured": ["Measured at 295 K: a = 13.260 Å, b = 6.677 Å and c = 10.766 Å (Nordborg et al., Acta Crystallographica C, 2000; COD 2010745). The relaxed volume is 1.9% larger. In the measured cell, the relaxed fractional coordinates put every atom within 0.13 Å of its measured place."], "notes_on_the_results": {"notes": ["Relaxed RbTiO(AsO₄): space group Pna2_1, 64 atoms in the primitive cell, 15.18 Å³ per atom, 3.94 g/cm³", "Neighbours: Rb1 has 9 O at 2.75 to 3.33 Å [1 more O at 3.83 Å]. Rb2 has 9 O at 2.77 to 3.50 Å [1 more O at 3.89 Å]. Ti1 and Ti2 have 6 O at 1.77 to 2.15 Å [TiO₆ octahedron, uneven bonds, angles 78 to 102°]. As1 and As2 have 4 O at 1.69 to 1.72 Å [AsO₄ tetrahedron, angles 103 to 115°]. O1 and O6 have 1 As at 1.70 to 1.71 Å, 1 Ti at 2.00 to 2.10 Å (As–O–Ti 129 to 130°) and 2 Rb at 2.81 to 3.12 Å. O2, O4 and O10 have 1 As at 1.69 to 1.72 Å, 1 Ti at 1.99 to 2.15 Å (As–O–Ti 127 to 130°) and 2 Rb (1 at 2.75 to 2.83 and 1 at 3.19 to 3.33 Å). O3, O5 and O9 have 1 As at 1.71 to 1.72 Å, 1 Ti at 1.97 to 2.07 Å (As–O–Ti 125 to 131°) and 1 Rb at 2.97 to 3.25 Å. O7 has 2 Ti at 1.77 and 2.04 Å (142° apart) and 2 Rb at 3.00 and 3.27 Å. O8 has 2 Ti at 1.82 and 1.91 Å (145° apart) and 2 Rb at 2.88 and 3.46 Å. The shortest Rb–As distance is 3.54 Å, Ti–Ti 3.55 Å, Rb–Rb 3.80 Å and Rb–Ti 3.82 Å.", "Formation energy: −2.067 eV per atom, from bcc Rb (space group Im-3m), ω-Ti (space group P6/mmm; revPBE+D3 puts this form 19 meV per atom lower than hcp Ti), grey As (space group R-3m) and O₂ molecules.", "Magnetism: no moments survive from a start with parallel spins.", "Band gap (revPBE+D3): 3.15 eV, direct, at Γ."]}, "run_times": {"this_calculation": ["The learned potential PET-MAD, first guess at the structure, which DFT may not use (64 atoms): 22 s on 4 vCPUs (AMD EPYC).", "revPBE+D3 single point, 2 runs (64 atoms): 75 s (12 k-points, spin-polarised) and 2.3 min (54 k-points) on 16 vCPUs (Intel Xeon).", "revPBE+D3 relaxation (64 atoms, 12 k-points, 8 steps): 28 s on 16 vCPUs (AMD EPYC).", "revPBE+D3 single point with band energies, 2 runs (64 atoms, 12 k-points): 36 s (bands at 21 k-points) and 58 s (bands at 48 k-points) on 16 vCPUs (Intel Xeon).", "s-dftd3, D3 dispersion energies at several volumes (64 atoms): 1 s on 4 vCPUs (AMD EPYC).", "Together these used 91 vCPU-minutes."]}}